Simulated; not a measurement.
{"formula": "Ba3GeS5", "space_group": "Pnma", "property": "refractive index and optical absorption", "method": {"name": "r²SCAN+rVV10 by independent particles, moved to HSE06's gap, without excitons, local fields, phonons or spin–orbit coupling", "program": "dft", "known_error": "In our tests on 54 crystals with direct gaps over 1.2 eV, it missed the refractive index measured below the gap by 3% on average, while Abbe numbers were about a quarter too high, and absorption near the edge was often only half the measured."}, "notes": ["The onsets share the error of HSE06's gap. In our tests on 150 semiconductors to which it gave 1 to 4 eV, HSE06 missed the measured gap by 0.3 eV on average, and was up to about 1 eV too narrow in ionic ones.", "Coordinates of k are in the reciprocal axes of the conventional cell.", "The remaining notes are on the crystal's structure and ground state.", "The gap in r²SCAN+rVV10 is typically 20 to 30% too narrow, by our tests."], "values": {"refractive_index_at_long_wavelengths": 2.23, "electronic_permittivity": 4.99, "refractive_index_at_589_nm": 2.33, "refractive_index_at_589_nm_by_polarisation": {"along a": 2.35, "along b": 2.33, "along c": 2.3}, "birefringence_at_long_wavelengths": 0.036, "birefringence_at_589_nm": 0.048, "abbe_number": 17, "onset_of_direct_absorption_at_1_per_μm_eV": 3.34, "onset_above_band_gap_eV": 0.17, "onset_of_direct_absorption_at_10_per_μm_eV": 4.41, "direct_absorption_at_589_nm_per_μm": 0, "efficiency_of_an_ideal_solar_cell_0.5_μm_thick_by_direct_absorption_percent": 1.9}, "structure": {"cell": {"a": 12.001, "b": 9.564, "c": 8.599}, "sites": [["Ba", "4c", 0.0203, 0.25, 0.1128], ["Ba", "8d", 0.182, 0.0179, 0.5761], ["Ge", "4c", 0.4008, 0.25, 0.8054], ["S", "4c", 0.2188, 0.25, 0.8493], ["S", "4c", 0.2657, 0.25, 0.3182], ["S", "4c", 0.4988, 0.25, 0.0201], ["S", "8d", 0.0557, 0.5593, 0.1801]], "relaxed_in": "r²SCAN+rVV10", "starting_structure": "a measured one from the Crystallography Open Database"}, "ground_state": {"method": "r²SCAN+rVV10", "program": "dft", "energy_above_hull_meV_per_atom": 0, "magnetic_order": "none"}, "notes_on_the_results": {"notes": ["Every transition is moved up by 0.67 eV, which makes the least direct gap 3.27 eV, as in HSE06. The band gap in HSE06 is 3.17 eV, and without phonons nothing is absorbed between the two.", "The transition across r²SCAN+rVV10's least direct gap, at a point near k = (0, 0, 0.32), is weak: its Kane energy 2|p|²/m is 0.01 eV, as a mean over polarisations (0.00 along a, 0.00 along b and 0.03 along c). The first transition at that point whose mean Kane energy is 1 eV or more lies 1.61 eV higher.", "Some polarisation reaches 1 per μm at 3.31 eV, and at 3.71 eV all of them do, a spread of 0.40 eV. By axis, it is first reached at 3.31 eV along a, 3.71 eV along b and 3.42 eV along c.", "Up to 10 eV, the mean ε₂, smoothed, has a peak of 8.8 at 7.3 eV.", "Sunlight (AM1.5G) offers 1.1 mA/cm² above the band gap of 3.17 eV, of which a film 500 nm thick on a mirror, with no reflection at its front, absorbs 0.7 by direct transitions. With only the radiative loss of a perfect absorber with that gap, a film's efficiency would be 1.9%."]}, "run_times": {"this_property": ["HSE06 single point with band energies (36 atoms, 8 k-points, bands at 6 k-points): 57 s on 32 vCPUs (Intel Xeon).", "r²SCAN+rVV10 single point with independent-particle optics, 2 runs (36 atoms, 24 k-points): 33 s (1 k-point for the optics, 135 empty bands) and 10 min (235 empty bands) on 16 vCPUs (AMD EPYC).", "Together these used 3.3 vCPU-hours."]}}